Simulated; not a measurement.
{"formula": "RbVBr3", "space_group": "P-3c1", "property": "lattice thermal conductivity", "of": {"temperature_K": 600}, "method": {"name": "the phonons' Boltzmann equation by relaxation times, with three-phonon and isotope scattering but none by spins, and wave-like tunnelling between branches, on forces from r²SCAN+U+rVV10", "program": "The DFT code and phono3py 4.13, with our own scripts for the force constants", "known_error": "In our tests near 300 K, some in PBEsol, crystals that were too anharmonic for this method or had imaginary modes came out at 0.3 to 4 times the measured value."}, "notes": ["The forces are those of the antiferromagnetic state that was calculated, at 0 K. Heat that the spins carry is left out, and so is their scattering of phonons. That scattering would lower the lattice's part, above all where the spins are disordered. In our test at 300 K, MnF₂, MnO and MnTe, and NiO and Fe₂O₃ with a U, came out at 0.7 to 1.4 times their measured conductivities, but Cr₂O₃ at 3.4 times.", "An element's sites are numbered in the order in which the structure lists them.", "The remaining notes are on the crystal's structure and ground state.", "In our tests on five chlorides and bromides, the gap in r²SCAN with a U was up to 1.5 eV too narrow.", "r²SCAN+U+rVV10 can choose the wrong magnetic order, or give one to a crystal that really has none."], "caution": "Some of these results are doubtful; see the notes after them.", "structure": {"cell": {"a": 12.775, "c": 6.285}, "sites": [["Rb", "6f", 0.3324, 0, 0.25], ["V", "2b", 0, 0, 0], ["V", "4d", "1/3", "2/3", 0.0387], ["Br", "6f", 0.8343, 0, 0.25], ["Br", "12g", 0.1675, 0.5012, 0.7892]], "relaxed_in": "r²SCAN+U+rVV10 (U = 1 eV on V)", "starting_structure": "a calculated one from the Materials Project"}, "values": {"conductivity_W_per_m_K": null}, "ground_state": {"method": "r²SCAN+U+rVV10", "program": "dft", "energy_above_hull_meV_per_atom": 0, "magnetic_order": "antiferromagnetic"}, "notes_on_the_results": {"notes": ["The conductivity isn't settled, since the fitted force constants give imaginary phonons, among them one of 3i cm⁻¹ at Γ, moving the atoms mostly along c, with 82% of its kinetic energy on Br (57% on Br1 and 25% on Br2) and 17% on V (12% on V1), which may be the fit's error or a real instability.", "With the imaginary modes simply left out, phono3py gives 0.50 W/(m K) at 600 K, as a mean over directions, with principal values from 0.26 to 1.00. That is by relaxation times and tunnelling, and without four-phonon scattering. It may be far off, and counts as no value. In our test in DFT, five real crystals with modes of up to 110i cm⁻¹ came out at 0.3 to 1.9 times their measured conductivities.", "Its harmonic spectrum, by frozen waves, leaves it unsettled whether any mode is imaginary. The lowest came out at 2i cm⁻¹ at Γ."]}, "run_times": {"this_property": ["Drawing of randomly displaced supercells: 2 s on 4 vCPUs (AMD EPYC).", "r²SCAN+U+rVV10 single point, 52 runs (spin-polarised): from 11 s (90 atoms, 1 k-point) to 2.5 min (150 atoms, 2 k-points) on 16 vCPUs, summing to 50 min.", "PBEsol+U single point (30 atoms, 16 k-points, spin-polarised): 27 s on 4 vCPUs (Intel Xeon).", "PBEsol+U single point (30 atoms, 45 k-points, spin-polarised): 36 s on 16 vCPUs (Intel Xeon).", "PBEsol+U relaxation (30 atoms, 16 k-points, spin-polarised, 6 steps): 30 s on 16 vCPUs (Intel Xeon).", "PBEsol+U single point with band energies, 3 runs (30 atoms, 45 k-points, spin-polarised): from 25 s (bands at 34 k-points) to 98 s (bands at 42 k-points) on 16 vCPUs, summing to 3.5 min.", "PBEsol+U DFPT permittivity and Born charges with their ground state (30 atoms, 36 k-points, further k-points of its own for the field's response, spin-polarised): 2.4 min on 16 vCPUs (Intel Xeon).", "phono3py, harmonic phonons, after a fit of force constants to given forces (30 atoms, 225 q-points): 1.8 min on 16 vCPUs (AMD EPYC).", "phono3py, phonon Boltzmann transport by relaxation times with three-phonon scattering, after a fit of force constants to given forces (30 atoms, 225 q-points): 3.5 min on 16 vCPUs (AMD EPYC).", "Together these used 17 vCPU-hours."]}}